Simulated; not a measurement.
{"formula": "InAlP2", "space_group": "P-4m2", "property": "a dopant's or impurity's charge states, levels and formation energy", "of": {"defect": "As on Al's site"}, "series": ["Guests on Al's site in InAlP2 (P-4m2)", "As on Al's site in different crystals"], "results": {"r²SCAN": {"method": {"name": "r²SCAN supercell at one k-point, searched from several starting structures in PBEsol, corrected for its size, and set against HSE06's band edges, with the energies of the states that are stable or nearly so from a larger supercell of 96 atoms", "program": "VASP 6.6.1 for the supercells and the alignment of the band edges, and our DFT code for the host's permittivities, gap in HSE06 and competing phases, with our own scripts for the search, the relaxations and the size correction", "known_error": "As it's run here, against 16 measured levels of s and p elements on a site (12 in Si or Ge), this method was 0.09 eV off on average, or 7% of the gap (34% at worst), where guessing mid-gap is 31% off. That passed our mark. It gave no value for 2 more. The tests of the method as it's run here weren't blind: the calculation, and our rules for which values count, were refined after results on those cases had been seen, though nothing was fitted to them. Formation energies were checked only for 8 interstitial 3d metals in Si, and were 0.43 eV (16%) from measured ones on average, and mostly too low.", "formation_energies": "They are VASP's, all raised by 0.01 eV, which is our DFT code's difference from it on single points at a charge of 0, each with its own elements. That is because VASP's PAW files here are lighter."}, "values": {"host_band_gap_in_HSE06_eV": 2.27, "stable_charges": [2, 1, 0, -1], "transition_levels": [{"charges": "+2/+1", "above_valence_band_eV": 0.62, "below_conduction_band_eV": 1.64}, {"charges": "+1/0", "above_valence_band_eV": 1.04, "below_conduction_band_eV": 1.23}, {"charges": "0/-1", "above_valence_band_eV": 2.06, "below_conduction_band_eV": 0.2}], "formation_energy_with_fermi_level_at_valence_band_top_eV": {"+2": 0.02, "+1": 0.64, "0": 1.68, "-1": 3.74, "-2": 6.12}, "formation_energy_with_fermi_level_in_mid_gap_eV": 1.68, "growth_for_these_energies": {"favours_the_defect": "most", "chemical_potentials_from_elements_at_0_K_eV": {"As": -0.02, "Al": -1.49}, "in_equilibrium_with": ["the phases into which the crystal would decompose, in its place", "elemental P", "solid InP from the Materials Project", "solid InAs from the Materials Project", "solid AlP from the Materials Project"]}, "unpaired_electrons": {"+2": 0, "+1": 1, "0": 0, "-1": 1}}, "bader_charges": {"method": "Bader's partition of r²SCAN's density in our DFT code, on VASP's structures and spins, in units of e. They are usually much smaller than formal charges.", "by_the_cell's_charge": {"+2": {"guest": 0.31, "atom_that_it_replaces": 2.2, "nearest_neighbours": [{"element": "P", "count": 4, "mean_charge": -0.91, "in_the_perfect_crystal": -1.58}]}, "+1": {"guest": 0.37, "atom_that_it_replaces": 2.2, "nearest_neighbours": [{"element": "P", "count": 4, "mean_charge": -1.03, "in_the_perfect_crystal": -1.58}]}, "0": {"guest": 0.42, "atom_that_it_replaces": 2.2, "nearest_neighbours": [{"element": "P", "count": 4, "mean_charge": -1.14, "in_the_perfect_crystal": -1.58}]}, "−1": {"guest": 0.28, "atom_that_it_replaces": 2.2, "nearest_neighbours": [{"element": "P", "count": 4, "mean_charge": -1.19, "in_the_perfect_crystal": -1.58}]}}}, "second_code": {"method": "Our DFT code repeated the stable states in r²SCAN as single points on VASP's structures and spins, with its own PAW files and its own energies of the elements. It then searched each for a lower electronic state, with the spin free and the atoms held. The structures, the band edges, any change in a larger supercell and any hydrogen-like estimate are taken from the first calculation, so those aren't checked.", "levels_above_valence_band": {"(+2/+1)": {"VASP_eV": 0.62, "dft_eV": 0.64, "difference_as_percent_of_the_gap": 0.8}, "(+1/0)": {"VASP_eV": 1.04, "dft_eV": 1.05, "difference_as_percent_of_the_gap": 0.4}, "(0/−1)": {"VASP_eV": 2.06, "dft_eV": 2.06, "difference_as_percent_of_the_gap": 0.0}}, "formation_energy_from_the_elements_in_mid_gap": {"VASP_eV": 3.13, "dft_eV": 3.15, "difference_as_percent": 0.4}, "search_by_charge": {"+2": "It found no state more than 0.05 eV lower.", "+1": "It found no state more than 0.05 eV lower.", "0": "It found no state more than 0.05 eV lower.", "−1": "It found no state more than 0.05 eV lower."}}, "g0w0": {"method": "Our DFT code ran G₀W₀ from r²SCAN, without spin–orbit coupling, on the host's own cell, with a k-mesh of 4×4×3, and on the defect's closed shells, with the supercell's 48 sites and one k-point. A closed shell's quasiparticle gives the level with the atoms held, and our own code corrects that for the cell's size, taking its charge as a point. VASP's energy of the relaxation that follows is added where an electron leaves, and subtracted where one arrives. A level that takes several electrons at once is the mean of its steps. These levels weren't converged in the cell's size or checked against measurements, and a d or f level can depend strongly on the functional from which G₀W₀ starts.", "host's_gap_eV": 2.49, "levels": {"(+2/+1)": {"r²SCAN's_level_as_percent_of_HSE06's_gap": 27, "G₀W₀'s_level_above_its_valence_band_eV": 0.77, "as_percent_of_its_gap": 31, "steps": [{"from_charge": 2, "to_charge": 1, "G₀W₀'s_level_with_the_atoms_held_eV": 0.95, "r²SCAN's_relaxation_energy_eV": 0.26, "change_in_a_larger_supercell_eV": 0.08}]}, "(+1/0)": {"r²SCAN's_level_as_percent_of_HSE06's_gap": 46, "G₀W₀'s_level_above_its_valence_band_eV": 1.14, "as_percent_of_its_gap": 46, "steps": [{"from_charge": 0, "to_charge": 1, "G₀W₀'s_level_with_the_atoms_held_eV": 0.93, "r²SCAN's_relaxation_energy_eV": 0.17, "change_in_a_larger_supercell_eV": 0.05}]}, "(0/−1)": {"r²SCAN's_level_as_percent_of_HSE06's_gap": 91, "G₀W₀'s_level_above_its_valence_band_eV": 2.23, "as_percent_of_its_gap": 90, "steps": [{"from_charge": 0, "to_charge": -1, "G₀W₀'s_level_with_the_atoms_held_eV": 2.42, "r²SCAN's_relaxation_energy_eV": 0.14, "change_in_a_larger_supercell_eV": -0.05}]}}}}, "HSE06": {"method": {"name": "HSE06 supercell at one k-point, with the atoms relaxed from where r²SCAN left them after a search in PBEsol, and corrected for its size, with r²SCAN's changes of energy in a larger supercell of 96 atoms", "program": "Our DFT code, after the semilocal runs in VASP 6.6.1, with our own scripts for the search, the relaxations and the size correction", "known_error": "As it's run here, against 18 measured levels of s and p elements on a site (13 in Si or Ge), this method was 0.08 eV off on average, or 9% of the gap (36% at worst), and mostly too high, where guessing mid-gap is 32% off. That passed our mark. The tests of the method as it's run here weren't blind: the calculation, and our rules for which values count, were refined after results on those cases had been seen, though nothing was fitted to them."}, "values": {"host_band_gap_eV": 2.27, "stable_charges": [2, 1, 0, -1], "transition_levels": [{"charges": "+2/+1", "above_valence_band_eV": 0.72, "below_conduction_band_eV": 1.55}, {"charges": "+1/0", "above_valence_band_eV": 1.06, "below_conduction_band_eV": 1.2}, {"charges": "0/-1", "above_valence_band_eV": 2.09, "below_conduction_band_eV": 0.18}], "capture_of_a_carrier": {"charge_before": 1, "captures": "electron", "zero_phonon_line_eV": 1.2, "relaxation_energy_eV": 0.22, "mean_phonon_energy_meV": 38, "huang_rhys_factor": 5.8, "classical_barrier_to_nonradiative_capture_eV": 1.11, "emission_peak_if_radiative_eV": 0.98, "emission_width_at_300_K_eV": 0.27}}}, "DD-RSH-CAM": {"method": {"name": "DD-RSH-CAM supercell at one k-point, with the atoms relaxed from where r²SCAN left them after a search in PBEsol, and corrected for its size, with r²SCAN's changes of energy in a larger supercell of 96 atoms", "program": "Our DFT code, after the semilocal runs in VASP 6.6.1, with our own scripts for the search, the relaxations and the size correction", "known_error": "As it's run here, against 16 measured levels of s and p elements on a site (13 in Si or Ge), this method was 0.10 eV off on average, or 10% of the gap (42% at worst), and mostly too high, where guessing mid-gap is 31% off. That passed our mark. It gave no value for 2 more. The tests of the method as it's run here weren't blind: the calculation, and our rules for which values count, were refined after results on those cases had been seen, though nothing was fitted to them."}, "values": {"host_band_gap_eV": 2.38, "stable_charges": [2, 1, 0, -1], "transition_levels": [{"charges": "+2/+1", "above_valence_band_eV": 0.82, "below_conduction_band_eV": 1.56}, {"charges": "+1/0", "above_valence_band_eV": 1.16, "below_conduction_band_eV": 1.21}, {"charges": "0/-1", "above_valence_band_eV": 2.12, "below_conduction_band_eV": 0.25}], "capture_of_a_carrier": {"charge_before": 1, "captures": "electron", "zero_phonon_line_eV": 1.21, "relaxation_energy_eV": 0.21, "mean_phonon_energy_meV": 38, "huang_rhys_factor": 5.5, "classical_barrier_to_nonradiative_capture_eV": 1.21, "emission_peak_if_radiative_eV": 1.0, "emission_width_at_300_K_eV": 0.26}}}}, "formation_energy_from_the_elements_in_mid_gap": {"about": "The guest comes from its element at 0 K, and any atom that it replaces returns to its own, so no compound limits their chemical potentials. The Fermi level is in the middle of HSE06's gap, and each method has its own lowest charge there. The elements have r²SCAN's structures and magnetic orders in each method, but for weak moments and moves worth under 0.05 eV, and any change that r²SCAN found in a larger supercell is added in each. Unless it's noted otherwise, the r²SCAN and rev-vdW-DF2 values are VASP's, shifted by our DFT code's difference from it on single points in r²SCAN. The HSE06 value comes from the same code and supercells as its levels, with no dispersion forces. The rev-vdW-DF2 value comes from single points in VASP on r²SCAN's structures and spins, at each charge within 0.5 eV of the lowest in r²SCAN. HSE06's and rev-vdW-DF2's formation energies haven't been checked against measurements.", "r²SCAN": {"program": "VASP, shifted towards our DFT code", "charge": 0, "energy_eV": 3.15}, "HSE06": {"program": "our DFT code", "charge": 0, "energy_eV": 3.21, "by_charge_with_fermi_level_at_valence_band_top_eV": {"+2": 1.43, "+1": 2.15, "0": 3.21, "−1": 5.29}}, "rev-vdW-DF2": {"program": "VASP, shifted towards our DFT code", "charge": 0, "energy_eV": 2.76}, "agreement": {"on_the_sign": "they agree", "spread_eV": 0.45, "spread_as_percent_of_the_mean_size": 15}}, "explaining_quantities": {"about": "These are for the first supercell, and the charges that came out stable, except those whose energy is only an estimate. Each functional relaxes from the last one's structure, and stops once it's predicted to gain under 8 meV more (16 in r²SCAN, after its first step), so distances may be a few hundredths of an Å off its own minimum, or still the last one's. One k-point can split bonds that should be equal, by as much as 6% for a soft centre in a narrow gap, and so a splitting of that size doesn't show a real distortion. A guest's move off its site may be false too. Orbitals are Kohn–Sham ones at the supercell's one k-point, which misses the band edges, and count from that functional's own valence-band top with no correction for the cell's charge, so they aren't transition levels. The nearest atoms needn't all be bonded.", "host_band_edges_on_r²SCAN's_structure_with_the_mean_potentials_aligned": {"r²SCAN": {"valence_band_top_eV": 0.0, "conduction_band_bottom_eV": 1.92}, "HSE06": {"valence_band_top_eV": -0.27, "conduction_band_bottom_eV": 2.0}}, "host_static_permittivity_in_r²SCAN_principal_values": [10.9, 10.9, 11.0], "r²SCAN": {"moments_and_shares": "within VASP's atomic spheres", "nearest_atoms_of_the_replaced_atom_Å": {"P": [2.39, 2.39, 2.39, 2.39]}, "by_charge": {"+2": {"no_atom_moved_in_this_functional": true, "nearest_atoms_Å": {"P": [2.37, 2.37, 2.37, 2.38]}, "guest_off_its_site_Å": 0.01, "largest_move_of_a_host_atom_Å": 0.08, "the_cell's_moment_μB": 0, "highest_filled_orbital": {"eV": -0.47, "percent_on_the_guest": 0}, "lowest_empty_orbital": {"eV": 0.84, "percent_on_the_guest": 24}}, "+1": {"no_atom_moved_in_this_functional": true, "nearest_atoms_Å": {"P": [2.44, 2.44, 2.45, 2.46]}, "guest_off_its_site_Å": 0.02, "largest_move_of_a_host_atom_Å": 0.08, "the_cell's_moment_μB": 1, "moment_on_the_guest_μB": 0.08, "highest_filled_orbital": {"eV": 0.56, "percent_on_the_guest": 22}, "lowest_empty_orbital": {"eV": 1.0, "percent_on_the_guest": 22}}, "0": {"no_atom_moved_in_this_functional": true, "nearest_atoms_Å": {"P": [2.5, 2.51, 2.52, 2.52]}, "guest_off_its_site_Å": 0.03, "largest_move_of_a_host_atom_Å": 0.15, "the_cell's_moment_μB": 0, "highest_filled_orbital": {"eV": 0.79, "percent_on_the_guest": 21}, "lowest_empty_orbital": {"eV": 1.82, "percent_on_the_guest": 30}}, "-1": {"nearest_atoms_Å": {"P": [2.52, 2.54, 2.55, 2.56]}, "guest_off_its_site_Å": 0.01, "largest_move_of_a_host_atom_Å": 0.2, "the_cell's_moment_μB": 1, "moment_on_the_guest_μB": 0.16, "highest_filled_orbital": {"eV": 1.61, "percent_on_the_guest": 36}, "lowest_empty_orbital": {"eV": 1.97, "percent_on_the_guest": 25}}}}, "HSE06": {"moments_and_shares": "Hirshfeld's and Voronoi's, in our DFT code", "nearest_atoms_of_the_replaced_atom_Å": {"P": [2.39, 2.39, 2.39, 2.39]}, "by_charge": {"+2": {"nearest_atoms_Å": {"P": [2.36, 2.36, 2.36, 2.37]}, "guest_off_its_site_Å": 0.0, "largest_move_of_a_host_atom_Å": 0.08, "the_cell's_moment_μB": 0, "highest_filled_orbital": {"eV": -0.51, "percent_on_the_guest": 0}, "lowest_empty_orbital": {"eV": 1.4, "percent_on_the_guest": 13}}, "+1": {"no_atom_moved_in_this_functional": true, "nearest_atoms_Å": {"P": [2.44, 2.44, 2.45, 2.46]}, "guest_off_its_site_Å": 0.02, "largest_move_of_a_host_atom_Å": 0.08, "the_cell's_moment_μB": 1, "moment_on_the_guest_μB": 0.09, "highest_filled_orbital": {"eV": 0.71, "percent_on_the_guest": 13}, "lowest_empty_orbital": {"eV": 1.45, "percent_on_the_guest": 12}}, "0": {"nearest_atoms_Å": {"P": [2.51, 2.52, 2.53, 2.53]}, "guest_off_its_site_Å": 0.04, "largest_move_of_a_host_atom_Å": 0.16, "the_cell's_moment_μB": 0, "highest_filled_orbital": {"eV": 0.87, "percent_on_the_guest": 12}, "lowest_empty_orbital": {"eV": 2.23, "percent_on_the_guest": 18}}, "-1": {"nearest_atoms_Å": {"P": [2.51, 2.54, 2.55, 2.56]}, "guest_off_its_site_Å": 0.01, "largest_move_of_a_host_atom_Å": 0.2, "the_cell's_moment_μB": 1, "moment_on_the_guest_μB": 0.3, "highest_filled_orbital": {"eV": 1.72, "percent_on_the_guest": 26}, "lowest_empty_orbital": {"eV": 2.36, "percent_on_the_guest": 15}}}}, "DD-RSH-CAM": {"moments_and_shares": "Hirshfeld's and Voronoi's, in our DFT code", "nearest_atoms_of_the_replaced_atom_Å": {"P": [2.39, 2.39, 2.39, 2.39]}, "by_charge": {"+2": {"nearest_atoms_Å": {"P": [2.35, 2.36, 2.36, 2.36]}, "guest_off_its_site_Å": 0.0, "largest_move_of_a_host_atom_Å": 0.08, "the_cell's_moment_μB": 0, "highest_filled_orbital": {"eV": -0.5, "percent_on_the_guest": 0}, "lowest_empty_orbital": {"eV": 1.57, "percent_on_the_guest": 12}}, "+1": {"no_atom_moved_in_this_functional": true, "nearest_atoms_Å": {"P": [2.44, 2.44, 2.45, 2.45]}, "guest_off_its_site_Å": 0.02, "largest_move_of_a_host_atom_Å": 0.08, "the_cell's_moment_μB": 1, "moment_on_the_guest_μB": 0.1, "highest_filled_orbital": {"eV": 0.72, "percent_on_the_guest": 12}, "lowest_empty_orbital": {"eV": 1.62, "percent_on_the_guest": 12}}, "0": {"no_atom_moved_in_this_functional": true, "nearest_atoms_Å": {"P": [2.5, 2.51, 2.51, 2.52]}, "guest_off_its_site_Å": 0.03, "largest_move_of_a_host_atom_Å": 0.15, "the_cell's_moment_μB": 0, "highest_filled_orbital": {"eV": 0.89, "percent_on_the_guest": 12}, "lowest_empty_orbital": {"eV": 2.34, "percent_on_the_guest": 18}}, "-1": {"nearest_atoms_Å": {"P": [2.51, 2.53, 2.54, 2.55]}, "guest_off_its_site_Å": 0.01, "largest_move_of_a_host_atom_Å": 0.19, "the_cell's_moment_μB": 1, "moment_on_the_guest_μB": 0.29, "highest_filled_orbital": {"eV": 1.69, "percent_on_the_guest": 25}, "lowest_empty_orbital": {"eV": 2.47, "percent_on_the_guest": 15}}}}}, "structure": {"host": {"relaxed_in": "r²SCAN", "relaxed_by": "our DFT code", "cell": {"a": 4.016, "c": 5.694}, "sites": [["In", "1a", 0, 0, 0], ["Al", "1c", 0.5, 0.5, 0.5], ["P", "2g", 0, 0.5, 0.2724]], "starting_structure": "a calculated one, made by putting other elements into a structure from the Materials Project or the Crystallography Open Database and relaxing it with the learned potential PET-OMat"}, "defect_in_r²SCAN": {"supercell_vectors_Å": [[-4.016, -8.033, -5.694], [4.016, -8.033, 5.694], [-8.033, 4.016, 5.694]], "the_16_nearest_atoms_from_the_guest_by_charge_Å": {"+2": [["P", 0.0, -1.97, 1.31], ["P", 1.98, 0.0, -1.3], ["P", 0.01, 1.98, 1.32], ["P", -1.99, 0.0, -1.31], ["Al", -4.02, 0.0, 0.07], ["Al", 4.02, -0.01, 0.06], ["Al", 0.02, 4.03, -0.05], ["Al", -0.01, -4.03, -0.05], ["In", 1.98, -2.06, -2.87], ["In", 1.98, 2.06, -2.87], ["In", -1.98, 2.07, -2.87], ["In", -1.97, -2.06, -2.88], ["In", -2.05, 1.98, 2.89], ["In", -2.06, -1.98, 2.88], ["In", 2.06, -1.97, 2.89], ["In", 2.07, 1.97, 2.88]], "+1": [["P", -2.03, 0.0, -1.35], ["P", 2.03, 0.0, -1.36], ["P", -0.01, -2.08, 1.3], ["P", 0.0, 2.08, 1.31], ["Al", 4.03, 0.0, 0.01], ["In", 2.04, -2.0, 2.84], ["In", 2.04, 2.0, 2.85], ["Al", -4.03, 0.0, 0.01], ["In", -2.04, 2.0, 2.85], ["In", -2.04, -2.01, 2.84], ["In", -1.99, 2.04, -2.89], ["In", -1.99, -2.04, -2.89], ["Al", 0.0, -4.06, -0.05], ["Al", 0.0, 4.06, -0.05], ["In", 1.99, -2.05, -2.89], ["In", 2.0, 2.05, -2.89]], "0": [["P", -2.1, 0.0, -1.37], ["P", -0.01, -2.15, 1.31], ["P", -0.02, 2.15, 1.31], ["P", 2.1, 0.01, -1.39], ["In", 2.01, -2.02, 2.82], ["In", 2.0, 2.03, 2.83], ["In", -2.03, -2.02, 2.83], ["In", -2.03, 2.03, 2.83], ["Al", 4.04, 0.01, -0.02], ["In", -2.01, 2.02, -2.89], ["Al", -4.06, 0.0, -0.03], ["In", -2.02, -2.03, -2.88], ["In", 2.02, -2.02, -2.9], ["Al", 0.01, -4.08, -0.04], ["In", 2.02, 2.04, -2.9], ["Al", -0.02, 4.08, -0.04]], "-1": [["P", -0.03, 2.18, 1.27], ["P", -2.19, 0.0, -1.29], ["P", -0.01, -2.2, 1.28], ["P", 2.2, 0.02, -1.3], ["In", 1.98, 2.01, 2.79], ["In", 1.99, -2.03, 2.79], ["In", 2.01, -1.99, -2.81], ["In", -2.03, 1.99, -2.83], ["In", -2.01, 2.03, 2.81], ["In", -2.0, -2.04, 2.82], ["In", -2.04, -2.0, -2.82], ["In", 2.03, 2.01, -2.83], ["Al", -0.04, 4.11, -0.01], ["Al", 0.02, -4.12, -0.01], ["Al", 4.13, 0.01, 0.0], ["Al", -4.14, 0.0, -0.01]]}}}, "notes": {"on all the methods": ["Charges from +2 to −2 were calculated, in a supercell of 48 atoms whose images lie 10.6 Å apart. There, at one mean-value k-point, away from Γ, VASP relaxed 49 defect structures with PBEsol, and then, with r²SCAN, the best at each charge that the defect held. A relaxation stops, often at its first step in the second functional, once it is predicted to gain under 4 meV more in the first or 8 meV in the second (16 after its first step), and that gain is counted. One that runs out of steps may have up to 50 meV left. The size correction (after Kumagai and Oba) uses a static permittivity of 10.9 to 11.0 by axis. Of the structures in PBEsol, 28 began from random distortions, at charges of +2, +1, 0, −1 and −2. Where PBEsol left other forms near the best there, the lowest few were relaxed in r²SCAN too. Last, four in PBEsol began from the best structure of a nearby charge. That stage found no clearly lower state that is counted. Since the first supercell's size can decide between close structures, one more of them, at a charge of −1, was relaxed in r²SCAN in a larger one too. No clearly lower state came of that.", "Only the nearest neighbours are listed, so longer bonds may be left out.", "Every value leaves out spin–orbit coupling, which in r²SCAN narrows the host's gap by 0.05 eV (3%).", "The host was relaxed with its symmetry kept. On a coarser k-mesh that both codes took, VASP's gap with the supercell's PAW files differs from our DFT code's in HSE06 by +0.003 eV (+0.1%), and in DD-RSH-CAM by +0.011 eV (+0.5%).", "DD-RSH-CAM's share of exact exchange comes from the electronic permittivity in r²SCAN, and wasn't made self-consistent. Fitted to the screening in the random-phase approximation on r²SCAN's bands, its inverse range is 1.22 Å⁻¹.", "The search can still miss a lower structure. In 91 settled defects of a random sample, twelve further random starting structures at each charge that they held lowered the least energy at some Fermi level by over 0.1 eV in 11, in r²SCAN's first supercell. The median of those falls was 0.4 eV (17% of the gap), and the largest 1.9 eV. Counting unstable charges too, 27 of 424 states fell by over 0.1 eV. This record's values include no such further random structures.", "To scale any error here, 0.1 eV is 4.4% of this crystal's gap in HSE06. The tests and other runs of ours that the methods' notes cite mostly used earlier builds of the programs."], "on r²SCAN": ["Aligned by the mean electrostatic potential, HSE06's valence-band top lies 0.27 eV below r²SCAN's, and its conduction-band bottom 0.08 eV above r²SCAN's, whose gap is 1.92 eV with the supercell's settings. Unless it is said below, a deep level stays put while those edges move, so its depth changes by that edge's shift.", "With r²SCAN, VASP also relaxed the states that are stable or nearly so in a larger supercell, of 96 atoms whose images lie 13.9 Å apart, and corrected them likewise. That changed their energies by −0.04 eV at +2, +0.04 eV at +1, +0.09 eV at 0, +0.04 eV at −1 and +0.15 eV at −2. The results include those changes, while the structures and the relaxation that follows a capture are the first cell's. Any other charge takes the change of the nearest one that was repeated. Counting from the valence-band top, the first cell alone gave (+2/+1) at 0.54 eV; (+1/0) at 0.99 eV; (0/−1) at 2.11 eV.", "At a charge of +2, it has 4 P at 2.37 Å, where Al had 4 P at 2.39 Å. At a charge of +1, with one unpaired electron and 82% of the atoms' spin on four P and one As, it has 4 P at 2.45 Å, where Al had 4 P at 2.39 Å. At a charge of 0, it has 4 P at 2.51 Å, where Al had 4 P at 2.39 Å. At a charge of −1, with one unpaired electron and 44% of the atoms' spin on one As, it has 4 P at 2.52 to 2.56 Å, where Al had 4 P at 2.39 Å.", "At a charge of −2 it or the atoms near it can rearrange, but the best such structure that was found misses being stable by 0.11 eV where it comes nearest: it has 3 P at 2.37 to 2.58 Å, where Al had 4 P at 2.39 Å (of which 1 P is now 3.09 Å away), and lies 0.8 Å off the site.", "These energies put the crystal 14 meV per atom above its competing phases of other formulas, which is within the functional's error, so it is taken as level with them, which narrows the chemical potentials' range or fixes them.", "The atoms then move, by 1.5 amu^½ Å in mass-weighted distance, and give 0.24 eV to phonons, so the emission peaks at 0.99 eV. Of that relaxation, 0.05 eV is the correction for the cell's size, mostly for the ions' polarisation beyond it. The motion and its forces are only those within the cell. By the forces that set off that motion, the phonons' mean energy is 37 meV, and so the Huang–Rhys factor is 6.4. That makes the band 0.22 eV wide at half its height in the cold, and 0.28 eV at 300 K. The two states' parabolas cross 1.0 eV up, which is the classical barrier to capture without light. Any error in HSE06's gap passes into these energies. Stiff modes rule the phonons' mean energy, so the Huang–Rhys factor is a lower bound. In our tests of an earlier version of this method in GaN, emission peaks were 0.15 to 0.9 eV too low, or 4 to 26% of its gap.", "The chemical potentials rest on energies at 0 K in r²SCAN, by our DFT code, of the elements, the host and any competing phases, each relaxed within its symmetry and searched for lower magnetic states in small cells. Those phases were picked from lists of known and predicted crystals by earlier calculations and learned potentials' estimates, so one may have been missed. Unmeasured cells that seem to be only the host with a little of the guest weren't counted."], "on HSE06": ["Our DFT code then relaxed the perfect cell and five of the defect's structures in HSE06, on the same lattice. The perfect cell's atoms hardly moved. The valence-band top and the gap of 2.27 eV are HSE06's by our DFT code for the crystal's own cell, whose atoms were relaxed likewise, but on a k-mesh and with its symmetry kept. That hardly changed the gap.", "At each structure's end our DFT code searched for a lower electronic state, with the net spin free. The atoms were held in that search, so it can miss a state that is lower only once they have moved. For the states that count it found none more than 0.03 eV lower.", "With r²SCAN, VASP also relaxed the states that are stable or nearly so in a larger supercell, of 96 atoms whose images lie 13.9 Å apart, and corrected them likewise. That changed their energies by −0.04 eV at +2, +0.04 eV at +1, +0.09 eV at 0, +0.04 eV at −1 and +0.15 eV at −2. HSE06 wasn't run in that cell, and its energies at those charges are given the same changes. Any other charge takes the change of the nearest one that was repeated.", "As the Fermi level rises through the gap, the defect's charge goes from +2 to +1, then 0, then −1. (+2/+1) lies 0.72 eV above the valence-band top and 1.55 eV below the conduction-band bottom. (+1/0) lies 1.06 eV above the valence-band top and 1.20 eV below the conduction-band bottom. (0/−1) lies 2.09 eV above the valence-band top and 0.18 eV below the conduction-band bottom.", "Counting from the valence-band top, the study from r²SCAN's energies, in the same gap, has (+2/+1) at 0.62 eV; (+1/0) at 1.04 eV; (0/−1) at 2.06 eV.", "At a charge of +2, it has 4 P at 2.36 Å, where Al had 4 P at 2.39 Å. At a charge of +1, with one unpaired electron and 68% of the atoms' spin on four P and one As, it has 4 P at 2.45 Å, where Al had 4 P at 2.39 Å. At a charge of 0, it has 4 P at 2.52 Å, where Al had 4 P at 2.39 Å. At a charge of −1, with one unpaired electron and 30% of the atoms' spin on one As, it has 4 P at 2.51 to 2.56 Å, where Al had 4 P at 2.39 Å.", "At a charge of −2 it can rearrange, but the best such structure that was found misses being stable by 0.05 eV where it comes nearest: it has 3 P at 2.37 to 2.58 Å, where Al had 4 P at 2.39 Å (of which 1 P is now 3.13 Å away), and lies 0.8 Å off the site.", "The defect's own relaxation in HSE06 gained 0.01 eV at +2, 0.00 eV at +1, 0.01 eV at 0, 0.00 eV at −1 and 0.01 eV at −2.", "At a charge of +1 the defect can capture an electron from the conduction-band bottom, which frees 1.20 eV. The atoms then move, by 1.4 amu^½ Å in mass-weighted distance, and give 0.22 eV to phonons, so the emission peaks at 0.98 eV. Of that relaxation, 0.05 eV is the correction for the cell's size, mostly for the ions' polarisation beyond it. The motion and its forces are only those within the cell. By the forces that set off that motion, the phonons' mean energy is 38 meV, and so the Huang–Rhys factor is 5.8. That makes the band 0.21 eV wide at half its height in the cold, and 0.27 eV at 300 K. The two states' parabolas cross 1.1 eV up, which is the classical barrier to capture without light. Any error in HSE06's gap passes into these energies. Stiff modes rule the phonons' mean energy, so the Huang–Rhys factor is a lower bound. This hybrid's light, as it's calculated here, wasn't checked against measurement."], "on DD-RSH-CAM": ["Our DFT code then relaxed the perfect cell and five of the defect's structures in DD-RSH-CAM, on the same lattice. The perfect cell's atoms moved by up to 0.01 Å, which gained 0.00 eV, and the defect's structures were given the same moves beforehand. The valence-band top and the gap of 2.38 eV are DD-RSH-CAM's by our DFT code for the crystal's own cell, whose atoms were relaxed likewise, but on a k-mesh and with its symmetry kept. That hardly changed the gap. DD-RSH-CAM's share of exact exchange falls from 100% at short range to 12% at long range, which is the inverse of the crystal's electronic permittivity, and is half way between at 0.4 Å.", "At each structure's end our DFT code searched for a lower electronic state, with the net spin free. The atoms were held in that search, so it can miss a state that is lower only once they have moved. For the states that count it found none more than 0.03 eV lower.", "With r²SCAN, VASP also relaxed the states that are stable or nearly so in a larger supercell, of 96 atoms whose images lie 13.9 Å apart, and corrected them likewise. That changed their energies by −0.04 eV at +2, +0.04 eV at +1, +0.09 eV at 0, +0.04 eV at −1 and +0.15 eV at −2. DD-RSH-CAM wasn't run in that cell, and its energies at those charges are given the same changes. Any other charge takes the change of the nearest one that was repeated.", "As the Fermi level rises through the gap, the defect's charge goes from +2 to +1, then 0, then −1. (+2/+1) lies 0.82 eV above the valence-band top and 1.56 eV below the conduction-band bottom. (+1/0) lies 1.16 eV above the valence-band top and 1.21 eV below the conduction-band bottom. (0/−1) lies 2.12 eV above the valence-band top and 0.25 eV below the conduction-band bottom.", "Counting from the valence-band top, the study from r²SCAN's energies, in HSE06's gap of 2.3 eV, has (+2/+1) at 0.62 eV; (+1/0) at 1.04 eV; (0/−1) at 2.06 eV.", "At a charge of +2, it has 4 P at 2.36 Å, where Al had 4 P at 2.39 Å. At a charge of +1, with one unpaired electron and 67% of the atoms' spin on four P and one As, it has 4 P at 2.45 Å, where Al had 4 P at 2.39 Å. At a charge of 0, it has 4 P at 2.51 Å, where Al had 4 P at 2.39 Å. At a charge of −1, with one unpaired electron, it has 4 P at 2.51 to 2.55 Å, where Al had 4 P at 2.39 Å.", "At a charge of −2 it can rearrange, but the best such structure that was found misses being stable by 0.02 eV where it comes nearest: it has 3 P at 2.37 to 2.57 Å, where Al had 4 P at 2.39 Å (of which 1 P is now 3.10 Å away), and lies 0.8 Å off the site.", "The defect's own relaxation in DD-RSH-CAM gained 0.01 eV at +2, 0.00 eV at +1, 0.00 eV at 0, 0.00 eV at −1 and 0.01 eV at −2.", "At a charge of +1 the defect can capture an electron from the conduction-band bottom, which frees 1.21 eV. The atoms then move, by 1.5 amu^½ Å in mass-weighted distance, and give 0.21 eV to phonons, so the emission peaks at 1.00 eV. Of that relaxation, 0.05 eV is the correction for the cell's size, mostly for the ions' polarisation beyond it. The motion and its forces are only those within the cell. By the forces that set off that motion, the phonons' mean energy is 38 meV, and so the Huang–Rhys factor is 5.5. That makes the band 0.21 eV wide at half its height in the cold, and 0.26 eV at 300 K. The two states' parabolas cross 1.2 eV up, which is the classical barrier to capture without light. Any error in DD-RSH-CAM's gap passes into these energies. Stiff modes rule the phonons' mean energy, so the Huang–Rhys factor is a lower bound. This hybrid's light, as it's calculated here, wasn't checked against measurement."]}, "run_times": ["HSE06 single point, with a search for lower states, in our DFT code, 2 runs (48 atoms): 59 to 66 s each on 8 vCPUs (AMD EPYC).", "HSE06 relaxation, with a search for lower states, in our DFT code, 6 runs (48 atoms): 31 to 329 s each on 8 vCPUs (AMD EPYC, Intel Xeon).", "HSE06 band edges of the host in our DFT code (4 atoms): 3 s on 16 vCPUs (AMD EPYC).", "HSE06 relaxation of the host's own cell in our DFT code (4 atoms): 10 s on 8 vCPUs (Intel Xeon).", "HSE06 band edges of the host in our DFT code (4 atoms): 5 s on 8 vCPUs (AMD EPYC).", "DD-RSH-CAM single point, with a search for lower states, in our DFT code, 2 runs (48 atoms): 85 to 101 s each on 8 vCPUs (AMD EPYC).", "DD-RSH-CAM relaxation, with a search for lower states, in our DFT code, 6 runs (48 atoms): 56 to 375 s each on 8 vCPUs (AMD EPYC, Intel Xeon).", "DD-RSH-CAM band edges of the host in our DFT code (4 atoms): 5 s on 16 vCPUs (AMD EPYC).", "DD-RSH-CAM relaxation of the host's own cell in our DFT code (4 atoms): 28 s on 8 vCPUs (Intel Xeon).", "DD-RSH-CAM band edges of the host in our DFT code (4 atoms): 12 s on 8 vCPUs (Intel Xeon).", "HSE06 single point of a reference in our DFT code, 2 runs (1 to 2 atoms): 11 to 28 s each on 8 vCPUs (AMD EPYC).", "r²SCAN single point, with a search for lower states, in our DFT code, 5 runs (48 atoms): 24 to 123 s each on 8 vCPUs (AMD EPYC, Intel Xeon).", "r²SCAN single point of a reference in our DFT code, 2 runs (1 to 2 atoms): 2 to 5 s each on 8 vCPUs (AMD EPYC).", "G₀W₀ of the host in our DFT code (4 atoms): 6 s on 16 vCPUs (AMD EPYC).", "G₀W₀ of a doped supercell in our DFT code, 2 runs (48 atoms): 40 to 42 s each on 16 vCPUs (AMD EPYC)."]}